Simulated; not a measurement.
{"formula": "RuRh3Pt4", "space_group": "C2/m", "property": "Bader charges", "method": {"name": "r²SCAN, with Bader's analysis of the density", "program": "our DFT code", "known_error": "In our tests on over 100 crystals, our DFT code's and VASP's mean charges of an element differed by 0.01 e in the median, and by about 0.3 e at most, in perchlorates, where our DFT code's match a calculation with all the electrons."}, "notes": ["A Bader charge is not an oxidation state: in a salt it's usually smaller, and in an alloy it also counts how the atoms share the space.", "Our own script averages the atoms' charges, and gives any maximum of the density on a bond between two like atoms of a non-metal or metalloid to those atoms.", "Electrons between the atoms, as in an electride, count as an atom's unless the density has a maximum there.", "The values leave out spin–orbit coupling."], "structure": {"cell": {"a": 17.896, "b": 2.736, "c": 4.749, "beta": 95.12}, "sites": [["Ru", "2a", 0, 0, 0], ["Rh", "2d", 0, 0.5, 0.5], ["Rh", "4i", 0.2501, 0, 0.75], ["Pt", "4i", 0.1245, 0, 0.3732], ["Pt", "4i", 0.3765, 0, 0.1249]], "relaxed_in": "r²SCAN", "starting_structure": "a calculated one from the Alexandria database"}, "values": {"mean_charges_e": {"Ru": 0.33, "Rh": 0.11, "Pt": -0.16}, "mean_basin_volumes_Å3": {"Ru": 13.4, "Rh": 13.8, "Pt": 15.3}}, "ground_state": {"method": "r²SCAN", "program": "our DFT code", "energy_above_hull_meV_per_atom": 54, "magnetic_order": "none"}, "run_times": {"this_property": ["Our DFT code, r²SCAN single point with Bader charges (8 atoms, 900 k-points): 15 s on 16 vCPUs (AMD EPYC)."]}}